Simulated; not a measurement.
{"formula": "V2WO8", "space_group": "Cm", "property": "surface energy and band edges", "of": {"face": "(2 0 1)", "terminations": ["O, with VO (out of V2O) at 1.41 Å, O at 1.66 Å, O at 2.49 Å and W at 2.97 Å beneath it as cut", "O, with V (out of V2O) at 1.43 Å, O at 1.65 Å, O at 2.51 Å and O at 3.21 Å beneath it as cut"]}, "method": {"name": "r²SCAN on a slab", "program": "dft"}, "notes": ["The cut isn't flat, but goes round some atoms.", "The cut breaks 5.3 V–O (1.98 to 1.99 Å) and 2.6 W–O (2.38 Å) bonds per nm², for the two new faces together.", "The slab's two sides differ, so its energy and stress are their means, and any pair of numbers is in the order of the terminations.", "The slab is bare and stoichiometric. A learned potential (PET-OMat) chose its cut.", "The values leave out spin–orbit coupling.", "The remaining notes are on the crystal's structure and ground state.", "The gap in r²SCAN is typically 20 to 30% too narrow, by our tests."], "caution": "Some of these results are doubtful; see the notes after them.", "structure": {"cell": {"a": 18.967, "b": 3.665, "c": 4.107, "beta": 90.12}, "sites": [["V", "2a", 0, 0, 0], ["V", "2a", 0.3792, 0, 0.2066], ["W", "2a", 0.1899, 0, 0.0252], ["O", "2a", 0.0007, 0, 0.6158], ["O", "2a", 0.0908, 0, 0.0978], ["O", "2a", 0.1898, 0, 0.6052], ["O", "2a", 0.2884, 0, 0.1023], ["O", "2a", 0.3777, 0, 0.5907], ["O", "2a", 0.4806, 0, 0.0955], ["O", "2a", 0.6894, 0, 0.1147], ["O", "2a", 0.8981, 0, 0.112]], "relaxed_in": "r²SCAN", "starting_structure": "a calculated one from the Alexandria database", "slab": {"atoms": 55, "thickness_A": 18.8, "surface_cell": {"a": 3.66, "b": 10.5, "gamma": 80.0}}}, "values": {"mean_surface_energy_J_per_m2": null, "ionisation_energy_eV": null, "electron_affinity_eV": null}, "ground_state": {"method": "r²SCAN", "program": "dft", "energy_above_hull_meV_per_atom": 23, "magnetic_order": "none"}, "notes_on_the_results": {"notes": ["As cut, the slab has an electric field inside, from a polar cut or from charge that passes between its sides, and it wasn't relaxed. Another termination of this face needn't have one. Such a field tilts a slab's levels, and makes its energy depend on its thickness. So its figures are unreliable, and none is given as a value."], "on_the_method": {"known_error": "None applies, since it gives no value."}}, "run_times": {"this_property": ["The learned potential PET-OMat, first guess at the structure, which DFT may not use (11 atoms): 11 s on 4 vCPUs (AMD EPYC).", "The learned potential PET-OMat, screening and relaxations of candidate slabs, 3 runs (at most 128 atoms): from 95 s (1 face) to 6.5 min (14 faces) on 16 vCPUs, summing to 11 min.", "r²SCAN single point, 9 runs: from 12 s (11 atoms, 266 k-points) to 2.8 min (55 atoms, 90 k-points, cell with vacuum) on 16 vCPUs (AMD EPYC), summing to 11 min.", "r²SCAN single point, 4 runs (11 atoms): from 13 s (140 k-points) to 1.7 min (1,440 k-points) on 4 vCPUs, summing to 2.5 min.", "r²SCAN relaxation in a fixed cell, 2 runs (4 k-points, cell with vacuum, 9 steps): 40 s (66 atoms) and 65 s (99 atoms) on 16 vCPUs (AMD EPYC).", "r²SCAN single point with band energies (99 atoms, 14 k-points, bands at 16 k-points, cell with vacuum): 3.0 min on 16 vCPUs (AMD EPYC).", "r²SCAN single point with band energies, 2 runs (11 atoms, bands at 1 k-point): 9 s (64 k-points) and 10 s (60 k-points) on 4 vCPUs (AMD EPYC).", "HSE06 single point with band energies (11 atoms, 64 k-points, bands at 5 k-points): 29 s on 16 vCPUs (AMD EPYC).", "HSE06 single point (66 atoms, 4 k-points, cell with vacuum): 17 min on 16 vCPUs (AMD EPYC).", "Together these used 12 vCPU-hours.", "These runs were for 3 cuts of its faces together."]}}